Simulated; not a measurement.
{"material": "ZnO with Mg on 66.7% of the cation sites, as a (0001) film at -3% biaxial strain", "series": ["ZnO with n Mg on cation sites, in a cell of 48 formula units, as a film at -3% strain: the number n changes", "ZnO with 32 Mg on cation sites, in a cell of 48 formula units, as a film: the strain changes"], "method": "Plane-wave PAW DFT in our DFT code, with static nuclei, in a neutral periodic cell of 48 formula units, Mg32Zn16O48. Structures were searched with the learned potential PET-MAD, which also proposed the steps, and relaxed on r²SCAN+rVV10's forces at the k-point (¼, ¼, ¼). Values in r²SCAN, PBEsol and LDA are each relaxed again in that functional, on its own lattice, and HSE06's are single points on the r²SCAN+rVV10 structures. Energies, gaps and charges are taken on four k-points that include Γ, after a search for lower electronic states, which also tries spin in the main method, and in the others if the gap is narrow. A gap is between the last filled and the first empty level there, a defect's included. The smooth cutoff is centred at 570 eV, or 510 eV in HSE06. The film is a bulk cell with no surfaces, whose plane is held at this strain from the same composition's stress-free wurtzite phase (positive is tensile). Its height is free. The cations are in one fixed quasi-random arrangement. Coordinations are Hoppe's effective ones, with their weighted bond lengths. The layered structure is the wurtzite's own cell, relaxed with each column's mean buckling held at zero, so it needn't be a minimum. Two cells' levels are lined up by the mean electrostatic potential at their O atoms. There is no vibrational, surface or interface energy.", "known_errors": ["The checks against measurements give mean differences, for r²SCAN+rVV10 unless another method is named. Our marks were set beforehand. A value's is in brackets, and changes between compositions or stresses have to be within 50% of their size, with 80% going the right way.", "The lattice constant a, against AlScN and GaScN films: 0.8% off on 13 values (mark 1%); the changes are 31% off; 9 of 9 go the right way. This met our marks.", "The ratio c/a, against AlScN, AlBN, GaScN and ZnMgO films: 0.9% off on 20 values (mark 1.5%); the changes are 33% off; 12 of 12 go the right way. This met our marks.", "The HSE06 gap, against AlScN, AlBN, AlYN and ZnMgO films: 12% off on 13 values (mark 10%); the changes are 39% off; 7 of 8 go the right way. This missed our marks.", "The dopant's share past which rock salt is lower than wurtzite, against where it first appears in films: 33% off on 4 values (mark 25%). This missed our marks. It's 49% against 35 to 40% in AlScN, 37% against 58% in ZnMgO, and 19% against 30% in AlCrN.", "Other dopants weren't checked, nor the effects of vacancies or strain.", "VASP's r²SCAN+rVV10 differs by 1% on 7 energies (of 339 meV per formula unit on average).", "In undoped crystals, on 33 energies (of 350 meV per formula unit on average), the differences from the RPA are 3% for r²SCAN+rVV10, 5% for r²SCAN, 9% for PBEsol, 6% for LDA and 4% for HSE06.", "A doped cell's stress-free phases are searched twice, the second time harder. So a lower form may remain.", "Another quasi-random arrangement of the dopants changed 36 energies between phases by 5% on average, and 27 meV per formula unit at most."], "changes": {"from": "ZnO with Mg on 66.7% of the cation sites, as a (0001) film at 0% biaxial strain", "the wurtzite phase's gap, in eV": {"r²SCAN+rVV10": 0.02, "r²SCAN": 0.02, "PBEsol": 0.02, "LDA": 0.01, "HSE06": 0.06, "methods_agree_on_the_sign": "too close to tell"}, "the wurtzite phase's last filled and first empty levels, in eV": {"HSE06": [0.04, 0.11]}}, "phases": {"wurtzite": {"search": "PET-MAD relaxed 17 starts, of which 17 kept this phase, and r²SCAN+rVV10 refined 1.", "r²SCAN+rVV10": {"a_A": 3.16, "c_A": 5.268, "c_over_a": 1.667, "mean_u": 0.3725, "least_and_most_buckling_of_a_column_A": [0.67, 0.68], "volume_per_cation_site_A3": 22.77, "by_element": {"Mg": {"coordination": 4.0, "bond_A": 1.944, "bader_charge_e": 1.73}, "Zn": {"coordination": 4.0, "bond_A": 1.958, "bader_charge_e": 1.26}, "O": {"coordination": 4.0, "bond_A": 1.948, "bader_charge_e": -1.57}}, "mean_stress_in_the_plane_GPa": -6.7}, "r²SCAN": {"a_A": 3.165, "c_A": 5.28}, "PBEsol": {"a_A": 3.169, "c_A": 5.288}, "LDA": {"a_A": 3.132, "c_A": 5.228}, "gap_eV": {"r²SCAN+rVV10": 2.94, "r²SCAN": 2.98, "PBEsol": 2.31, "LDA": 2.45, "HSE06": 4.19}}, "layered hexagonal (held flat)": {"not_found": "In r²SCAN+rVV10 it distorted past our own limit of 0.40 Å rms. It ended 0.82 Å rms from that lattice's sites. That end lies at +23.9 meV per formula unit from the wurtzite phase."}}, "r²SCAN+rVV10_structure_of_the_wurtzite_phase": {"cell_A": [[9.479, 0.0, 0.0], [0.0, 10.945, 0.0], [0.0, 0.0, 10.535]], "fractional_positions": {"Mg": "0.9993 0.0000 0.9998; 0.9994 0.1667 0.2488; 0.1670 0.4172 0.2482; 0.9996 0.0009 0.5012; 0.9988 0.1691 0.7492; 0.9994 0.4990 0.9985; 0.1666 0.7499 0.9995; 0.1656 0.9156 0.2516; 0.9994 0.4980 0.4994; 0.1660 0.7503 0.4998; 0.1654 0.9171 0.7503; 0.3330 0.9998 0.0000; 0.5008 0.2510 0.9998; 0.3346 0.1666 0.2491; 0.5000 0.4157 0.2493; 0.3328 0.0015 0.5010; 0.3333 0.1669 0.7496; 0.5021 0.4173 0.7506; 0.3345 0.5005 0.0007; 0.4988 0.7503 0.9996; 0.3333 0.6664 0.2515; 0.3331 0.4985 0.5002; 0.5016 0.7494 0.5004; 0.3323 0.6654 0.7507; 0.4992 0.9169 0.7500; 0.6673 0.9980 0.9980; 0.6660 0.1652 0.2486; 0.8336 0.4170 0.2476; 0.8347 0.7498 0.9973; 0.6683 0.6689 0.2493; 0.6683 0.4989 0.4986; 0.8343 0.9173 0.7491", "Zn": "0.1675 0.2493 0.0012; 0.1663 0.2519 0.4997; 0.1684 0.4164 0.7515; 0.0004 0.6664 0.2497; 0.0011 0.6660 0.7510; 0.5002 0.2509 0.5014; 0.4997 0.9162 0.2509; 0.8332 0.2493 0.0014; 0.6657 0.0004 0.5015; 0.8328 0.2509 0.4991; 0.6668 0.1674 0.7505; 0.8321 0.4183 0.7513; 0.6651 0.5001 0.0024; 0.8336 0.9163 0.2504; 0.8324 0.7483 0.4998; 0.6660 0.6664 0.7510", "O": "0.0012 0.0005 0.1858; 0.1669 0.2498 0.1881; 0.9998 0.1660 0.4348; 0.1665 0.4183 0.4341; 0.9998 0.0019 0.6871; 0.1667 0.2495 0.6865; 0.0001 0.1662 0.9351; 0.1675 0.4173 0.9382; 0.0002 0.4988 0.1842; 0.1683 0.7502 0.1860; 0.0007 0.6651 0.4368; 0.1662 0.9173 0.4378; 0.0007 0.4992 0.6852; 0.1678 0.7508 0.6861; 0.0008 0.6656 0.9374; 0.1662 0.9167 0.9368; 0.3313 0.0000 0.1865; 0.5005 0.2497 0.1854; 0.3335 0.1667 0.4352; 0.5005 0.4178 0.4355; 0.3326 0.0003 0.6872; 0.4993 0.2511 0.6879; 0.3353 0.1662 0.9359; 0.4992 0.4166 0.9360; 0.3341 0.5002 0.1868; 0.4998 0.7488 0.1859; 0.3335 0.6663 0.4380; 0.4983 0.9163 0.4381; 0.3356 0.4998 0.6862; 0.4982 0.7504 0.6866; 0.3330 0.6664 0.9368; 0.4994 0.9165 0.9360; 0.6665 0.9995 0.1840; 0.8326 0.2497 0.1878; 0.6661 0.1663 0.4342; 0.8337 0.4174 0.4333; 0.6666 0.9993 0.6881; 0.8328 0.2513 0.6855; 0.6659 0.1654 0.9376; 0.8325 0.4167 0.9372; 0.6664 0.5011 0.1891; 0.8339 0.7500 0.1833; 0.6657 0.6654 0.4348; 0.8337 0.9167 0.4373; 0.6661 0.5005 0.6839; 0.8336 0.7505 0.6869; 0.6664 0.6676 0.9379; 0.8341 0.9161 0.9348"}}, "run_times": ["one phase's search with PET-MAD, and its r²SCAN+rVV10 relaxations in our DFT code (96 atoms): 117 s on 4 vCPUs (AMD EPYC).", "one phase's search with PET-MAD, and its r²SCAN+rVV10 relaxations in our DFT code (96 atoms): 112 s on 8 vCPUs (AMD EPYC).", "one phase's r²SCAN+rVV10 relaxations in our DFT code as a clamped film, with starts and steps from PET-MAD (96 atoms): 92 s on 8 vCPUs (AMD EPYC).", "one route's r²SCAN+rVV10 relaxations and elastic bands in our DFT code, with starts and steps from PET-MAD (96 atoms): 4,025 s on 8 vCPUs (Intel Xeon).", "r²SCAN+rVV10 single points in our DFT code, with a search for lower electronic states and Bader charges (96 atoms): 440 s on 8 vCPUs (AMD EPYC).", "the phases, bands and saddle relaxed again in r²SCAN, in our DFT code, with steps from PET-MAD (96 atoms): 1,472 s on 8 vCPUs (Intel Xeon).", "r²SCAN single points in our DFT code, with a search for lower electronic states (96 atoms): 62 s on 8 vCPUs (Intel Xeon).", "the phases, bands and saddle relaxed again in PBEsol, in our DFT code, with steps from PET-MAD (96 atoms): 1,127 s on 8 vCPUs (Intel Xeon).", "PBEsol single points in our DFT code, with a search for lower electronic states (96 atoms): 43 s on 8 vCPUs (AMD EPYC).", "the phases, bands and saddle relaxed again in LDA, in our DFT code, with steps from PET-MAD (96 atoms): 1,465 s on 8 vCPUs (Intel Xeon).", "LDA single points in our DFT code, with a search for lower electronic states (96 atoms): 48 s on 8 vCPUs (Intel Xeon).", "HSE06 single points in our DFT code, with a search for lower electronic states (96 atoms): 743 s on 16 vCPUs (Intel Xeon)."]}